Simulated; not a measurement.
{"series": "W adatoms on Cu(110), under strain", "what_changes": "the biaxial strain", "about": "These values are gathered from the members' own records, and the series may have further members that aren't given here. A pair of members is compared in the methods that have both. The methods disagree on it if two put it in opposite orders, each by more than any stated margin, and it's otherwise too close to tell if one is within that margin. Signs are counted likewise. A percentage is null where the mean size is within the margin. Agreement between methods doesn't show that they're right.", "quantities": [{"quantity": "barrier for hopping, in the easiest direction, in eV", "methods_and_checks": ["Plane-wave PAW in the DFT code. Sites and paths were searched on a learned potential that was corrected to each member's first method, and were converged in every semilocal one, while any hybrid's values are single points. A barrier for hopping is the highest saddle on the lowest route that was found from the adatom's lowest site to a copy of it, less that site's energy. On flat faces, mostly of metals, r²SCAN+rVV10's barriers have a median error of 26% against 87 measurements, which misses our mark of 20%. No strained, capped, alloyed or partly covered metal was among them."], "members": [{"member": "3% of biaxial compression", "note": "Its own record lists a doubt, and the adatom is only metastable on the surface. A rearranged structure has an adsorption energy of -4.76 eV in r²SCAN+rVV10.", "r²SCAN+rVV10": 0.439, "PBEsol": 0.419, "RPBE": 0.457}, {"member": "1.5% of biaxial compression", "note": "Its own record lists a doubt, and the adatom is only metastable on the surface. A rearranged structure has an adsorption energy of -4.81 eV in r²SCAN+rVV10.", "r²SCAN+rVV10": 0.242, "PBEsol": 0.219, "RPBE": 0.27}], "agreement": {"margin": 0.02, "all methods": {"on_each_member's_sign": {"agree": 2, "disagree": 0}, "on_each_pair's_order": {"agree": 1, "disagree": 0}}, "PBEsol against r²SCAN+rVV10": {"on_each_member's_sign": {"agree": 2, "disagree": 0}, "on_each_pair's_order": {"agree": 1, "disagree": 0}, "mean_difference": -0.0215, "mean_absolute_difference_as_percent_of_the_mean_size": 6.3, "mean_absolute_difference_in_changes_between_members_as_percent_of_their_mean_size": 1.5}, "RPBE against r²SCAN+rVV10": {"on_each_member's_sign": {"agree": 2, "disagree": 0}, "on_each_pair's_order": {"agree": 1, "disagree": 0}, "mean_difference": 0.023, "mean_absolute_difference_as_percent_of_the_mean_size": 6.8, "mean_absolute_difference_in_changes_between_members_as_percent_of_their_mean_size": 5.1}}}, {"quantity": "barrier for hopping, in any other direction, in eV", "methods_and_checks": [{"for": ["3% of biaxial compression", "1.5% of biaxial compression", "1.5% of biaxial tension", "3% of biaxial tension"], "about": "Plane-wave PAW in the DFT code. Sites and paths were searched on a learned potential that was corrected to each member's first method, and were converged in every semilocal one, while any hybrid's values are single points. A barrier for hopping is the highest saddle on the lowest route that was found from the adatom's lowest site to a copy of it, less that site's energy. On flat faces, mostly of metals, r²SCAN+rVV10's barriers have a median error of 26% against 87 measurements, which misses our mark of 20%. No strained, capped, alloyed or partly covered metal was among them."}, {"for": ["no strain"], "about": "Plane-wave PAW in the DFT code. Sites and paths were searched on a learned potential that was corrected to each member's first method, and were converged in every semilocal one, while any hybrid's values are single points. A barrier for hopping is the highest saddle on the lowest route that was found from the adatom's lowest site to a copy of it, less that site's energy. On flat faces, mostly of metals, r²SCAN+rVV10's barriers have a median error of 26% against 87 measurements, which misses our mark of 20%."}], "members": [{"member": "3% of biaxial compression", "note": "Its own record lists a doubt, and the adatom is only metastable on the surface. A rearranged structure has an adsorption energy of -4.76 eV in r²SCAN+rVV10.", "r²SCAN+rVV10": 2.156, "PBEsol": 2.623, "RPBE": 2.087}, {"member": "1.5% of biaxial compression", "note": "Its own record lists a doubt, and the adatom is only metastable on the surface. A rearranged structure has an adsorption energy of -4.81 eV in r²SCAN+rVV10.", "r²SCAN+rVV10": 1.899, "PBEsol": 2.369, "RPBE": 1.864}, {"member": "no strain", "note": "Its own record lists a doubt, and the adatom is only metastable on the surface. A rearranged structure has an adsorption energy of -4.91 eV in r²SCAN+rVV10.", "r²SCAN+rVV10": 1.729, "PBEsol": 2.198, "RPBE": 1.617}, {"member": "1.5% of biaxial tension", "note": "Its own record lists a doubt, and the adatom is only metastable on the surface. A rearranged structure has an adsorption energy of -5.00 eV in r²SCAN+rVV10.", "r²SCAN+rVV10": 1.738, "PBEsol": 2.136, "RPBE": 1.62}, {"member": "3% of biaxial tension", "note": "Its own record lists a doubt, and the adatom is only metastable on the surface. A rearranged structure has an adsorption energy of -5.07 eV in r²SCAN+rVV10.", "r²SCAN+rVV10": 1.711, "PBEsol": 1.965, "RPBE": 1.558}], "agreement": {"margin": 0.02, "all methods": {"on_each_member's_sign": {"agree": 5, "disagree": 0}, "on_each_pair's_order": {"agree": 8, "disagree": 0, "too_close_to_tell": 2}}, "PBEsol against r²SCAN+rVV10": {"on_each_member's_sign": {"agree": 5, "disagree": 0}, "on_each_pair's_order": {"agree": 8, "disagree": 0, "too_close_to_tell": 2}, "mean_difference": 0.412, "mean_absolute_difference_as_percent_of_the_mean_size": 22.3, "mean_absolute_difference_in_changes_between_members_as_percent_of_their_mean_size": 47.5}, "RPBE against r²SCAN+rVV10": {"on_each_member's_sign": {"agree": 5, "disagree": 0}, "on_each_pair's_order": {"agree": 8, "disagree": 0, "too_close_to_tell": 2}, "mean_difference": -0.0974, "mean_absolute_difference_as_percent_of_the_mean_size": 5.3, "mean_absolute_difference_in_changes_between_members_as_percent_of_their_mean_size": 26.9}}}, {"quantity": "barrier for exchange with a surface atom, in eV", "methods_and_checks": [{"for": ["3% of biaxial compression", "1.5% of biaxial compression", "1.5% of biaxial tension", "3% of biaxial tension"], "about": "Plane-wave PAW in the DFT code. Sites and paths were searched on a learned potential that was corrected to each member's first method, and were converged in every semilocal one, while any hybrid's values are single points. In an exchange the adatom takes a surface atom's place, and that atom becomes the adatom. On flat faces, mostly of metals, r²SCAN+rVV10's barriers have a median error of 26% against 87 measurements, which misses our mark of 20%. No strained, capped, alloyed or partly covered metal was among them."}, {"for": ["no strain"], "about": "Plane-wave PAW in the DFT code. Sites and paths were searched on a learned potential that was corrected to each member's first method, and were converged in every semilocal one, while any hybrid's values are single points. In an exchange the adatom takes a surface atom's place, and that atom becomes the adatom. On flat faces, mostly of metals, r²SCAN+rVV10's barriers have a median error of 26% against 87 measurements, which misses our mark of 20%."}], "members": [{"member": "3% of biaxial compression", "note": "Its own record lists a doubt, and the adatom is only metastable on the surface. A rearranged structure has an adsorption energy of -4.76 eV in r²SCAN+rVV10.", "r²SCAN+rVV10": 0.142, "PBEsol": 0.162, "RPBE": 0.165}, {"member": "1.5% of biaxial compression", "note": "Its own record lists a doubt, and the adatom is only metastable on the surface. A rearranged structure has an adsorption energy of -4.81 eV in r²SCAN+rVV10.", "r²SCAN+rVV10": 0.007, "PBEsol": 0.008, "RPBE": 0.02}, {"member": "no strain", "note": "Its own record lists a doubt, and the adatom is only metastable on the surface. A rearranged structure has an adsorption energy of -4.91 eV in r²SCAN+rVV10.", "r²SCAN+rVV10": 0.103, "PBEsol": 0.106, "RPBE": 0.065}, {"member": "1.5% of biaxial tension", "note": "Its own record lists a doubt, and the adatom is only metastable on the surface. A rearranged structure has an adsorption energy of -5.00 eV in r²SCAN+rVV10.", "r²SCAN+rVV10": 0.125, "PBEsol": 0.12, "RPBE": 0.088}, {"member": "3% of biaxial tension", "note": "Its own record lists a doubt, and the adatom is only metastable on the surface. A rearranged structure has an adsorption energy of -5.07 eV in r²SCAN+rVV10.", "r²SCAN+rVV10": 0.124, "PBEsol": 0.125, "RPBE": 0.094}], "agreement": {"margin": 0.02, "all methods": {"on_each_member's_sign": {"agree": 4, "disagree": 0, "too_close_to_tell": 1}, "on_each_pair's_order": {"agree": 5, "disagree": 0, "too_close_to_tell": 5}}, "PBEsol against r²SCAN+rVV10": {"on_each_member's_sign": {"agree": 4, "disagree": 0, "too_close_to_tell": 1}, "on_each_pair's_order": {"agree": 5, "disagree": 0, "too_close_to_tell": 5}, "mean_difference": 0.004, "mean_absolute_difference_as_percent_of_the_mean_size": 6.0, "mean_absolute_difference_in_changes_between_members_as_percent_of_their_mean_size": 17.8}, "RPBE against r²SCAN+rVV10": {"on_each_member's_sign": {"agree": 4, "disagree": 0, "too_close_to_tell": 1}, "on_each_pair's_order": {"agree": 7, "disagree": 0, "too_close_to_tell": 3}, "mean_difference": -0.0138, "mean_absolute_difference_as_percent_of_the_mean_size": 28.1, "mean_absolute_difference_in_changes_between_members_as_percent_of_their_mean_size": 58.9}}}, {"quantity": "adsorption energy, in eV", "methods_and_checks": ["Plane-wave PAW in the DFT code. Sites and paths were searched on a learned potential that was corrected to each member's first method, and were converged in every semilocal one, while any hybrid's values are single points. An adsorption energy is from the clean slab and the free atom, and is negative where the atom binds. Against 26 measured adsorption energies of metal atoms, nearly all on metals, r²SCAN+rVV10's median error is 26% (0.53 eV; always guessing the measured median gives 15%), and it binds too strongly in 21. That misses our mark of 10%."], "members": [{"member": "3% of biaxial compression", "note": "Its own record lists a doubt, and the adatom is only metastable on the surface. A rearranged structure has an adsorption energy of -4.76 eV in r²SCAN+rVV10.", "r²SCAN+rVV10": -4.531, "PBEsol": -5.317, "RPBE": -4.028}, {"member": "1.5% of biaxial compression", "note": "Its own record lists a doubt, and the adatom is only metastable on the surface. A rearranged structure has an adsorption energy of -4.81 eV in r²SCAN+rVV10.", "r²SCAN+rVV10": -4.214, "PBEsol": -4.997, "RPBE": -3.757}, {"member": "no strain", "note": "Its own record lists a doubt, and the adatom is only metastable on the surface. A rearranged structure has an adsorption energy of -4.91 eV in r²SCAN+rVV10.", "r²SCAN+rVV10": -4.053, "PBEsol": -4.842, "RPBE": -3.504}, {"member": "1.5% of biaxial tension", "note": "Its own record lists a doubt, and the adatom is only metastable on the surface. A rearranged structure has an adsorption energy of -5.00 eV in r²SCAN+rVV10.", "r²SCAN+rVV10": -4.091, "PBEsol": -4.853, "RPBE": -3.536}, {"member": "3% of biaxial tension", "note": "Its own record lists a doubt, and the adatom is only metastable on the surface. A rearranged structure has an adsorption energy of -5.07 eV in r²SCAN+rVV10.", "r²SCAN+rVV10": -4.124, "PBEsol": -4.892, "RPBE": -3.598}], "agreement": {"margin": 0.02, "all methods": {"on_each_member's_sign": {"agree": 5, "disagree": 0}, "on_each_pair's_order": {"agree": 9, "disagree": 0, "too_close_to_tell": 1}}, "PBEsol against r²SCAN+rVV10": {"on_each_member's_sign": {"agree": 5, "disagree": 0}, "on_each_pair's_order": {"agree": 9, "disagree": 0, "too_close_to_tell": 1}, "mean_difference": -0.778, "mean_absolute_difference_as_percent_of_the_mean_size": 18.5, "mean_absolute_difference_in_changes_between_members_as_percent_of_their_mean_size": 6.7}, "RPBE against r²SCAN+rVV10": {"on_each_member's_sign": {"agree": 5, "disagree": 0}, "on_each_pair's_order": {"agree": 10, "disagree": 0}, "mean_difference": 0.518, "mean_absolute_difference_as_percent_of_the_mean_size": 12.3, "mean_absolute_difference_in_changes_between_members_as_percent_of_their_mean_size": 22.4}}}]}